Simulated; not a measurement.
{"formula": "HoPtSi", "space_group": "Pnma", "property": "Bader charges", "method": {"name": "r²SCAN, with Bader's analysis of the density", "program": "our DFT code", "known_error": "In our tests on ten compounds of lanthanides with 4f in the core, our DFT code's charge on the lanthanide was 0.03 to 0.08 e higher than VASP's, and no other element's differed by more."}, "notes": ["A Bader charge is not an oxidation state: in a salt it's usually smaller, and in an alloy it also counts how the atoms share the space.", "Our own script averages the atoms' charges, and gives any maximum of the density on a bond between two like atoms of a non-metal or metalloid to those atoms.", "Electrons between the atoms, as in an electride, count as an atom's unless the density has a maximum there.", "The values leave out spin–orbit coupling.", "The remaining notes are on the crystal's structure and ground state.", "A real form can lie above another if it is made at high pressure or temperature. DFT can also misrank two forms, as r²SCAN puts rutile above anatase, and hcp Co above bcc.", "Ho is calculated as trivalent, with its 4f electrons held in the core, so their moment and levels are left out. Its PAW file is pslibrary's, regenerated with an added f projector that was set by agreement with VASP.", "The ground state's values with spin–orbit coupling are our DFT code's without it, plus the changes that VASP finds in r²SCAN, since our DFT code can't add it with our PAW files that hold 4f electrons in the core."], "structure": {"cell": {"a": 6.96, "b": 4.258, "c": 7.412}, "sites": [["Ho", "4c", 0.0038, 0.25, 0.2013], ["Pt", "4c", 0.2998, 0.25, 0.915], ["Si", "4c", 0.1868, 0.25, 0.5882]], "relaxed_in": "r²SCAN", "starting_structure": "a calculated one from the Materials Project"}, "values": {"mean_charges_e": {"Ho": 1.68, "Pt": -1.76, "Si": 0.08}, "mean_basin_volumes_Å3": {"Ho": 15.0, "Pt": 24.4, "Si": 15.5}}, "ground_state": {"method": "r²SCAN", "program": "our DFT code", "energy_above_hull_meV_per_atom": 8, "magnetic_order_without_4f_moments": "none"}, "notes_on_the_results": {"notes": ["The remaining notes are on the crystal's structure and ground state.", "The crystal lies 8 meV per atom above another structure of this formula, one from Alexandria in space group Imm2."]}, "run_times": {"this_property": ["Our DFT code, r²SCAN single point with Bader charges (12 atoms, 400 k-points): 48 s on 4 vCPUs (AMD EPYC)."]}}